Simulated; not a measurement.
{"formula": "Ba2MnCl6", "space_group": "P2_1/c", "property": "electric field gradients and quadrupole couplings", "method": {"name": "r²SCAN+U+rVV10 (U = 1.7 eV on Mn)", "program": "dft", "known_error": "In our tests on 74 crystals, none a known magnet or with a U, 83 quadrupole couplings lay typically 10% from the measured ones, but small ones can be far off, and in four salts with nearly degenerate d orbitals Fe's Mössbauer splittings were mostly 1.6 to 3 times too large."}, "notes": ["The gradients are for atoms at rest. Vzz is the tensor's principal value of largest size. A coupling is the size of eQVzz/h, for the isotope's tabulated quadrupole moment Q (Stone, IAEA, INDC(NDS)-0833, 2021). A site's number counts its element's sites in the structure's order.", "The gradients are those of the magnetic state, whose order, uneven filling of the orbitals or slight distortion can give a site a gradient or an asymmetry that the structure's symmetry forbids. Where it makes a site's atoms differ, the largest is given. An NQR line leaves out the hyperfine field of that order, which would split it.", "The remaining notes are on the crystal's structure and ground state.", "In our tests on five chlorides and bromides, the gap in r²SCAN with a U was up to 1.5 eV too narrow.", "r²SCAN+U+rVV10 can choose the wrong magnetic order, or give one to a crystal that really has none."], "caution": "Some of these results are doubtful; see the notes after them.", "structure": {"cell": {"a": 6.53, "b": 7.963, "c": 11.389, "beta": 122.87}, "sites": [["Ba", "4e", 0.2865, 0.1037, 0.7406], ["Mn", "2a", 0, 0, 0], ["Cl", "4e", 0.1653, 0.0219, 0.2548], ["Cl", "4e", 0.207, 0.7087, 0.0494], ["Cl", "4e", 0.3698, 0.1629, 0.0448]], "relaxed_in": "r²SCAN+U+rVV10 (U = 1.7 eV on Mn)", "starting_structure": "a calculated one from the Alexandria database"}, "values": {"sites": {"Ba": {"Vzz_1e21_V_per_m2": 3.73, "asymmetry": 0.83, "isotope": "137Ba", "quadrupole_coupling_size_MHz": 21.3, "highest_NQR_line_MHz": 11.8}, "Mn": {"Vzz_1e21_V_per_m2": 2.28, "asymmetry": 0.78, "isotope": "55Mn", "quadrupole_coupling_size_MHz": 18.2, "highest_NQR_line_MHz": 4.99}, "Cl1": {"Vzz_1e21_V_per_m2": 3.19, "asymmetry": 0.74, "Vzz_axis": "at 13° to its shortest bond (to Mn)", "isotope": "35Cl", "quadrupole_coupling_size_MHz": 6.3, "highest_NQR_line_MHz": 3.42}, "Cl2": {"Vzz_1e21_V_per_m2": -5.5, "asymmetry": 0.75, "Vzz_axis": "at 74° to its shortest bond (to Mn)", "isotope": "35Cl", "quadrupole_coupling_size_MHz": 10.9, "highest_NQR_line_MHz": 5.92}, "Cl3": {"Vzz_1e21_V_per_m2": 2.76, "asymmetry": 0.9, "Vzz_axis": "towards a neighbouring Mn", "isotope": "35Cl", "quadrupole_coupling_size_MHz": 5.45, "highest_NQR_line_MHz": 3.07}}}, "ground_state": {"method": "r²SCAN+U+rVV10", "program": "dft", "energy_above_hull_meV_per_atom": 4, "magnetic_order": "antiferromagnetic"}, "notes_on_the_results": {"notes": ["By Löwdin's projections, Cl1's p orbital along the axis of Vzz holds 1.83 electrons, and the two across it 1.86 each on average; Cl2's p orbital along the axis of Vzz holds 1.90 electrons, and the two across it 1.82 each on average; Cl3's p orbital along the axis of Vzz holds 1.84 electrons, and the two across it 1.84 each on average. These counts move charge from anions to cations, so they compare only between sites with like neighbours, and to about 0.03 electron. In our tests an imbalance of under 0.2 electron followed the gradient poorly.", "Where the asymmetry is near 1, Vzz's sign and axis say little."]}, "run_times": {"this_property": ["r²SCAN+U+rVV10 single point with electric field gradients (18 atoms, 80 k-points, spin-polarised): 1.9 min on 16 vCPUs (Intel Xeon).", "r²SCAN+U+rVV10 single point (18 atoms, 80 k-points, spin-polarised): 74 s on 16 vCPUs (Intel Xeon).", "Together these used 49 vCPU-minutes."]}}